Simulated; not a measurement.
{"series": "Permittivity and gap: rutile TiO₂ with 1 M for Ti and 1 interstitial Li in 8 formula units, in the lowest arrangement found, stress-free", "what_changes": "M", "about": "These values are gathered from the members' own records, and the series may have further members that aren't given here. A pair of members is compared in the methods that have both. The methods disagree on it if two put it in opposite orders, each by more than any stated margin, and it's otherwise too close to tell if one is within that margin. Signs are counted likewise. A percentage is null where the mean size is within the margin. Agreement between methods doesn't show that they're right.", "quantities": [{"quantity": "1000 over the mean static permittivity", "methods_and_checks": ["DFT in VASP at 0 K, in small ordered cells, from structures that the learned potential PET-MAD proposed. Each functional has its own relaxations. A ferroelectric cell's permittivity is that of one frozen domain. So a dopant or strain that makes it more polar can lower it here, and yet raise it at room temperature, by bringing the Curie point nearer. No such permittivity has a check against measurements. Of the checks against measurements that bear on such cells, r²SCAN+rVV10 passed 1 and missed 3, as the members' records say. It missed the check of changes with doping and alloying. A doped cell is one arrangement in one shape of cell, either of which can decide the sign of a change. Undoped rutile TiO₂ is much too soft here. Its permittivity in r²SCAN+rVV10 is about 270 along a and 440 along c, against a measured 90 and 167 at room temperature, and 115 and 251 at 4 K (Samara and Peercy). So it probably turns polar too readily with strain or dopants. In PBEsol even the stress-free crystal distorts, by its vibration at (½, ½, ¼), which the real one doesn't."], "members": [{"member": "Al", "note": "By formal charges, its ions' shifts give a polarisation in µC/cm² of 6.1 in r²SCAN+rVV10, 6.4 in PBEsol and 6.3 in the LDA. Its own record lists a doubt.", "r²SCAN+rVV10": 13.3, "PBEsol": 12.5, "LDA": 11.7}, {"member": "Ga", "note": "As the cell repeats, its added Ga and Li atoms form endless rows of sites under 4.7 Å apart. Its own record lists a doubt.", "r²SCAN+rVV10": 6.2, "LDA": 9.4}, {"member": "In", "note": "As the cell repeats, its added In and Li atoms form endless rows of sites under 4.7 Å apart. By formal charges, its ions' shifts give a polarisation in µC/cm² of 7 in r²SCAN+rVV10, 9.2 in PBEsol and 3.5 in the LDA. Its own record lists a doubt.", "r²SCAN+rVV10": 10.6, "PBEsol": 12.5, "LDA": 7.2}, {"member": "La", "note": "As the cell repeats, its added La and Li atoms form endless rows of sites under 4.7 Å apart. By formal charges, its ions' shifts give a polarisation in µC/cm² of 22.5 in r²SCAN+rVV10, 24 in PBEsol and 22.2 in the LDA. Its own record lists a doubt.", "r²SCAN+rVV10": 27.1, "PBEsol": 27.4, "LDA": 28.6}, {"member": "Sc", "note": "As the cell repeats, its added Sc and Li atoms form endless rows of sites under 4.7 Å apart. By formal charges, its ions' shifts give a polarisation in µC/cm² of 4 in r²SCAN+rVV10, 6.7 in PBEsol and 0 in the LDA. Its own record lists a doubt.", "r²SCAN+rVV10": 6.5, "PBEsol": 8.6, "LDA": 5.7}, {"member": "Y", "note": "As the cell repeats, its added Y and Li atoms form endless rows of sites under 4.7 Å apart. By formal charges, its ions' shifts give a polarisation in µC/cm² of 12.6 in r²SCAN+rVV10, 14.4 in PBEsol and 10.6 in the LDA. Its own record lists a doubt.", "r²SCAN+rVV10": 18.1, "PBEsol": 18.8, "LDA": 17.4}]}, {"quantity": "the permittivity between fields of ±1 MV/cm along the most polarisable axis", "methods_and_checks": ["DFT in VASP at 0 K, in small ordered cells, from structures that the learned potential PET-MAD proposed. Each functional has its own relaxations. Of the checks against measurements that bear on such cells, r²SCAN+rVV10 passed none and missed 1, as the members' records say. A doped cell is one arrangement in one shape of cell, either of which can decide the sign of a change."], "members": [{"member": "Al", "note": "Its own record lists a doubt.", "r²SCAN+rVV10": 100.0, "PBEsol": 116.0, "LDA": 106.0}, {"member": "Ga", "note": "As the cell repeats, its added Ga and Li atoms form endless rows of sites under 4.7 Å apart. Its own record lists a doubt.", "r²SCAN+rVV10": 134.0, "PBEsol": 157.0, "LDA": 113.0}, {"member": "In", "note": "As the cell repeats, its added In and Li atoms form endless rows of sites under 4.7 Å apart. The field switches it in the LDA. Its own record lists a doubt.", "r²SCAN+rVV10": 101.0, "PBEsol": 91.3, "LDA": 127.0}, {"member": "La", "note": "As the cell repeats, its added La and Li atoms form endless rows of sites under 4.7 Å apart. Its own record lists a doubt.", "r²SCAN+rVV10": 55.3, "PBEsol": 53.2, "LDA": 51.8}, {"member": "Sc", "note": "As the cell repeats, its added Sc and Li atoms form endless rows of sites under 4.7 Å apart. The field switches it in r²SCAN+rVV10. Its own record lists a doubt.", "r²SCAN+rVV10": 148.0, "PBEsol": 136.0, "LDA": 130.0}, {"member": "Y", "note": "As the cell repeats, its added Y and Li atoms form endless rows of sites under 4.7 Å apart. Its own record lists a doubt.", "r²SCAN+rVV10": 77.9, "PBEsol": 73.6, "LDA": 77.6}], "agreement": {"margin": 3.9, "all methods": {"on_each_member's_sign": {"agree": 6, "disagree": 0}, "on_each_pair's_order": {"agree": 11, "disagree": 3, "too_close_to_tell": 1}}, "PBEsol against r²SCAN+rVV10": {"on_each_member's_sign": {"agree": 6, "disagree": 0}, "on_each_pair's_order": {"agree": 13, "disagree": 1, "too_close_to_tell": 1}, "mean_difference": 1.82, "mean_absolute_difference_as_percent_of_the_mean_size": 10.9, "mean_absolute_difference_in_changes_between_members_as_percent_of_their_mean_size": 40.2}, "LDA against r²SCAN+rVV10": {"on_each_member's_sign": {"agree": 6, "disagree": 0}, "on_each_pair's_order": {"agree": 12, "disagree": 1, "too_close_to_tell": 2}, "mean_difference": -1.8, "mean_absolute_difference_as_percent_of_the_mean_size": 12.1, "mean_absolute_difference_in_changes_between_members_as_percent_of_their_mean_size": 49.0}}}, {"quantity": "the gap, in eV", "methods_and_checks": ["DFT in VASP at 0 K, in small ordered cells, from structures that the learned potential PET-MAD proposed. Each functional has its own relaxations, but for the hybrids and any G₀W₀, which are on the r²SCAN+rVV10 structures. Of the checks against measurements that bear on such cells, HSE06 passed 1 and missed none, as the members' records say. A doped cell is one arrangement in one shape of cell, either of which can decide the sign of a change."], "members": [{"member": "Al", "note": "Its own record lists a doubt.", "r²SCAN+rVV10": 2.5, "PBEsol": 2.13, "LDA": 2.08, "HSE06": 3.72, "dielectric-dependent hybrid": 3.51}, {"member": "Ga", "note": "As the cell repeats, its added Ga and Li atoms form endless rows of sites under 4.7 Å apart. Its own record lists a doubt.", "r²SCAN+rVV10": 2.48, "PBEsol": 2.11, "LDA": 2.09, "HSE06": 3.69, "dielectric-dependent hybrid": 3.43}, {"member": "In", "note": "As the cell repeats, its added In and Li atoms form endless rows of sites under 4.7 Å apart. Its own record lists a doubt.", "r²SCAN+rVV10": 2.59, "PBEsol": 2.26, "LDA": 2.14, "HSE06": 3.8, "dielectric-dependent hybrid": 3.59}, {"member": "La", "note": "As the cell repeats, its added La and Li atoms form endless rows of sites under 4.7 Å apart. Its own record lists a doubt.", "r²SCAN+rVV10": 3.14, "PBEsol": 2.79, "LDA": 2.74, "HSE06": 4.36, "dielectric-dependent hybrid": 4.4}, {"member": "Sc", "note": "As the cell repeats, its added Sc and Li atoms form endless rows of sites under 4.7 Å apart. Its own record lists a doubt.", "r²SCAN+rVV10": 2.53, "PBEsol": 2.19, "LDA": 2.1, "HSE06": 3.72, "dielectric-dependent hybrid": 3.49}, {"member": "Y", "note": "As the cell repeats, its added Y and Li atoms form endless rows of sites under 4.7 Å apart. Its own record lists a doubt.", "r²SCAN+rVV10": 2.78, "PBEsol": 2.48, "LDA": 2.31, "HSE06": 3.99, "dielectric-dependent hybrid": 3.9}], "agreement": {"margin": 0.02, "all methods": {"on_each_member's_sign": {"agree": 6, "disagree": 0}, "on_each_pair's_order": {"agree": 12, "disagree": 0, "too_close_to_tell": 3}}, "PBEsol against r²SCAN+rVV10": {"on_each_member's_sign": {"agree": 6, "disagree": 0}, "on_each_pair's_order": {"agree": 14, "disagree": 0, "too_close_to_tell": 1}, "mean_difference": -0.343, "mean_absolute_difference_as_percent_of_the_mean_size": 12.9, "mean_absolute_difference_in_changes_between_members_as_percent_of_their_mean_size": 11.4}, "LDA against r²SCAN+rVV10": {"on_each_member's_sign": {"agree": 6, "disagree": 0}, "on_each_pair's_order": {"agree": 12, "disagree": 0, "too_close_to_tell": 3}, "mean_difference": -0.427, "mean_absolute_difference_as_percent_of_the_mean_size": 16.0, "mean_absolute_difference_in_changes_between_members_as_percent_of_their_mean_size": 13.3}, "HSE06 against r²SCAN+rVV10": {"on_each_member's_sign": {"agree": 6, "disagree": 0}, "on_each_pair's_order": {"agree": 13, "disagree": 0, "too_close_to_tell": 2}, "mean_difference": 1.21, "mean_absolute_difference_as_percent_of_the_mean_size": 45.3, "mean_absolute_difference_in_changes_between_members_as_percent_of_their_mean_size": 4.3}, "dielectric-dependent hybrid against r²SCAN+rVV10": {"on_each_member's_sign": {"agree": 6, "disagree": 0}, "on_each_pair's_order": {"agree": 13, "disagree": 0, "too_close_to_tell": 2}, "mean_difference": 1.05, "mean_absolute_difference_as_percent_of_the_mean_size": 39.3, "mean_absolute_difference_in_changes_between_members_as_percent_of_their_mean_size": 48.6}}}]}